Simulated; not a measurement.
{"formula": "DyOs2Si2", "space_group": "I4/mmm", "property": "a calculation that gave no result", "of": {"calculation": "a search for hops in a learned potential", "settings": {"ion": "Os", "by": "vacancy"}}, "method": {"name": "a search for hops in a learned potential, for the crystal as relaxed in r²SCAN", "program": "UPET 0.3.1, and our DFT code"}, "notes": ["The remaining notes are on the crystal's structure and ground state.", "Dy is calculated as trivalent, with its 4f electrons held in the core, so their moment and levels are left out. Its PAW file is pslibrary's, regenerated with an added f projector that was set by agreement with VASP.", "The ground state's values with spin–orbit coupling are our DFT code's without it, plus the changes that VASP finds in r²SCAN, since our DFT code can't add it with our PAW files that hold 4f electrons in the core."], "structure": {"cell": {"a": 4.157, "c": 9.605}, "sites": [["Dy", "2a", 0, 0, 0], ["Os", "4d", 0, 0.5, 0.25], ["Si", "4e", 0, 0, 0.3711]], "relaxed_in": "r²SCAN", "starting_structure": "a calculated one from the Materials Project"}, "ground_state": {"method": "r²SCAN", "program": "our DFT code", "energy_above_hull_meV_per_atom": 0, "magnetic_order_without_4f_moments": "none"}, "notes_on_the_results": {"notes": ["No barrier is given for Os by vacancies, since the lowest path that was found between Os's own sites needs a hop of 2.94 Å, while Si's lie 2.38 Å from them, so that a cycle of jumps through those, which isn't tried, may be lower. So DFT had no sound path to calculate. The search ran in the learned potential PET-OMat, in a supercell of 45 atoms that repeats every 9.6 Å, with the crystal's lattice held. The vacancy and its saddles were then relaxed again in a cell of 270 atoms (16.9 Å), whose energies are given. Energies are counted from the vacancy's lowest form. The lowest hops are one of 2.94 Å along ⟨110⟩, with its saddle at 3.08 eV; one of 4.80 Å along c, at 4.54 eV; one of 5.63 Å along ⟨111⟩, at 5.27 eV. Of 4 candidate hops, 3 were followed to a saddle. The search dropped 1 of the 4 beforehand, for lying over about 5 eV halfway or for sliding to another resting place. As the potential relaxes them, without DFT, the hops that it followed to a saddle cross the crystal in the ab plane at 3.08 eV, which fails a check and may be far off. That figure doesn't count as a value. Every barrier, place, length and energy here, but the perfect crystal's, comes from structures that the learned potential relaxed and DFT didn't. Within one search, any second potential only recalculates the energies, with no atom moved, and its figures aren't given here."]}, "run_times": {"this_calculation": ["The learned potential PET-OMat, relaxations and nudged elastic bands for a vacancy's hops, then single points of the smaller cell in MACE-MPA-0 (44 atoms, at least 3 paths, minima and saddles relaxed again with 269 atoms): 36 min on 16 vCPUs (AMD EPYC)."]}}